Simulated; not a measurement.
{"fragment": "Co(CO)", "formula": "CoCO", "covered_by": "Co*, 3 in the cell, or 2.7 a nm²", "face": "CoSi₂(111)", "about": "Part of a network of reactions for the thermal atomic layer deposition of CoSi2 on itself. The slab was cut from the crystal at rev-vdW-DF2's lattice (a = 5.349 Å), and is 10.7 Å thick, with its lowest 50% of atoms held and Si outermost. In rev-vdW-DF2 it had the lowest surface energy of 18 endings of 9 low-index faces that aren't polar, each in its smallest cell, at chemical potentials midway between those of the film's equilibria with its two neighbouring solids. In rev-vdW-DF2's tests of this slab with Cl, CO and an adatom, a finer k-mesh than the energies' moved an energy of adsorption by up to 0.02 eV (1.6%), a wider cell (where the site was the same) by 0.01 eV (1.2%), and more held layers by 0.09 eV (7.5%), where the percentages are of those energies' mean size.", "method": "Plane-wave PAW DFT in our DFT code. rev-vdW-DF2 made the structures and vibrations, from starts that learned potentials proposed, and r²SCAN+rVV10, optB88-vdW and RPBE are single points on those structures. optB88-vdW is close kin to rev-vdW-DF2, so their agreement shows little. RPBE has no dispersion, so it binds large fragments too weakly, to the slab and to each other. A star marks what is adsorbed. Energies are electronic, with no zero-point energy unless they say so. PET-MAD ran with D3 dispersion. The slab is Co36Si72, with its lowest 54 atoms held, in a cell of 1.12 nm² by 27.5 Å, with a dipole correction. Its k-mesh is 2×2 shifted for structures and 3×3 shifted for energies, which are extrapolated from a Gaussian smearing of 0.2 eV. Each energy had a search for lower electronic states. rev-vdW-DF2's also tested for a magnet, and the other methods have spin only where it found one. In a bond or a structure the slab's atoms are marked (s) and the layer's (l), and z is from the slab's highest atom under the layer alone. Atoms count as bonded within 1.22 times the sum of their covalent radii plus 0.1 Å, and hollows of different stacking aren't told apart. Wavenumbers are with the slab held still, so by the reduced mass the stretch of a bond to one of its atoms is too low, by up to about half where that atom is much the lighter. The layer is held still too, so the stretch of a heavy atom's bond to one of its light atoms can be several times too low. The layer serves as the surface. Its atoms stay near their places in the lowest arrangement found in which all touch the slab, and none of the slab's moves by over about 1.8 Å. Each energy is taken against that layer alone. Whatever the equation names is added to the whole layer. Whether such a layer would form, or last at a process's temperature, isn't tested here.", "the_layer_alone_in_rev-vdW-DF2": {"copies_by_their_bonds": {"Co to 3 Co and 4 Si": 3}}, "known_errors": ["Against 9 binding energies of H, O and small molecules on Ru, Rh and Ir, derived from measurements, the mean absolute error was 0.33 eV (29% of the mean size) in rev-vdW-DF2, 0.49 (43%) in r²SCAN+rVV10, 0.33 (29%) in optB88-vdW and 0.29 (25%) in RPBE. In rev-vdW-DF2, all of them were too strong. RPBE's error is mostly that of NH₃ and two alkanes, which it binds too weakly or not at all. In rev-vdW-DF2, 7 differences between them of over 0.2 eV (0.61 on average) were 25% off, and 100% had the right sign. So rev-vdW-DF2 missed our pass mark (0.2 eV and 25%, with differences under 50% off and 85% right in sign). Trends between faces are barely tested. No measured case had a halogen, a precursor or a large ligand, or was on Mo or a compound.", "In all 26 whole reactions that were checked against tabulated enthalpies (of metal halides, carbonyls and RuO₄), all four methods put the way from the gaseous precursor to the film too far uphill, by a mean 1.6 to 1.9 eV a molecule (47% to 57% of the mean size). Their spread doesn't show this error, and how it's shared among the steps is unknown.", "That check is of clean faces. Among spectators only two values were checked, water's binding among O on Ru and CO's barrier to burning among O on Rh (with 0.44 of a layer, against the measured 0.5), and the mean absolute error was 0.18 eV (20% of the mean size) in rev-vdW-DF2, 0.33 (37%) in r²SCAN+rVV10, 0.18 (21%) in optB88-vdW and 0.27 (30%) in RPBE. These are too few for a pass.", "A lower arrangement may exist. A fragment that is no step's reactant has seldom had such a start.", "Of 161 random states and tops on covered faces, a search twice as long from another seed found one lower by over 0.1 eV for 29 (18%), by 1.12 eV at most, and only a higher one for 25. It found one for 1 of the 2 that had none.", "In 14 random cases with no spin in the narrower cells, VASP's r²SCAN+rVV10 gave the saddles' heights over their two ends within 0.008 eV of this program's on average (1.0% of their mean size), and 0.04 eV at worst."], "search": "The learned potential PET-MAD relaxed 112 starts, and then 64 changes to the lowest. Another learned potential relaxed the lowest again, with more starts. DFT relaxed 1 of the proposed structures.", "reaction": "Co(solid) + CH4(g) + H2O(g) → Co(CO)* + 3 H2(g)", "its_energy_eV": {"covered": {"rev-vdW-DF2": 0.81, "r²SCAN+rVV10": 1.26, "optB88-vdW": 0.75, "RPBE": 1.04, "range": "0.51 eV, 53% of their mean size (0.51 eV without RPBE)", "signs": "agree"}, "clean": {"rev-vdW-DF2": 0.5, "r²SCAN+rVV10": 0.84, "optB88-vdW": 0.44, "RPBE": 0.65}}, "rise_from_the_clean_face_eV": {"rev-vdW-DF2": 0.32, "r²SCAN+rVV10": 0.41, "optB88-vdW": 0.31, "RPBE": 0.4, "range": "0.10 eV, 28% of their mean size (0.10 eV without RPBE)", "signs": "agree"}, "in_rev-vdW-DF2": {"bonded": "Co to 3 Co and 4 Si", "bonded_on_the_clean_face": "Co to 3 Co and 4 Si", "bonds_to_the_slab_Å": {"Co1–Si(s)": [2.26, 2.26, 2.3, 2.34], "Co1–Co(s)": [2.61, 2.63, 2.63]}, "own_bonds_Å": {"Co1–C2": 1.76, "C2–O3": 1.16}, "bader_charge_e": -0.34, "bader_charges_e": {"Co1": -0.1, "C2": 0.88, "O3": -1.11}, "work_function_eV": {"the_layer_alone": 4.92, "with_it": 5.18}, "moment_of_the_cell_μB": {"the_layer_alone": 2.09, "with_it": 1.85}, "wavenumbers_cm-1": "45 49 172 209 212 409 420 518 1982", "structure_Å": "Co1 0.00 0.00 0.32; C2 0.11 0.10 2.07; O3 0.18 0.18 3.22; Si(s) 0.02 0.01 -2.02; Co(s) -1.88 -1.09 -1.13; Co(s) 1.87 -1.11 -1.17; Co(s) -0.02 2.17 -1.17; Si(s) -0.06 -2.19 -0.24; Si(s) -1.93 1.04 -0.24; Si(s) 1.88 1.08 -0.43"}, "doubts": ["Some of these results are doubtful; see the notes after them."], "notes_on_the_results": {"doubts": ["Co(CO)* has a moment in r²SCAN+rVV10 that differs from rev-vdW-DF2's by over 2 μB, so that energy may include the slab's own magnetism.", "The layer alone has a moment in r²SCAN+rVV10 that differs from rev-vdW-DF2's by over 2 μB, so that energy may include the slab's own magnetism."]}, "run_times": ["a search for a fragment's layers with the learned potential PET-MAD (134 atoms): 1,951 s on 16 vCPUs (AMD EPYC).", "anneals by molecular dynamics, and relaxations with a learned potential, and not DFT (111 atoms): 130 s on one shared H100.", "relaxations with a learned potential, and not DFT, 2 runs (111 to 114 atoms): 1 to 23 s each on one shared H100.", "rev-vdW-DF2 relaxation of a slab in our DFT code, 4 runs (111 to 114 atoms): 163 to 522 s each on 16 vCPUs (AMD EPYC).", "rev-vdW-DF2 single point on a slab in our DFT code, with a search for lower electronic states, 2 runs (111 to 114 atoms): 543 to 1,168 s each on 32 vCPUs (AMD EPYC, Intel Xeon).", "a search for a fragment's poses with the learned potential PET-MAD (114 atoms): 1,659 s on 16 vCPUs (Intel Xeon).", "r²SCAN+rVV10 single point on a slab in our DFT code, with a search for lower electronic states, 2 runs (111 to 114 atoms): 398 to 1,066 s each on 32 vCPUs (AMD EPYC, Intel Xeon).", "optB88-vdW single point on a slab in our DFT code, with a search for lower electronic states, 2 runs (111 to 114 atoms): 260 to 521 s each on 32 vCPUs (AMD EPYC, Intel Xeon).", "RPBE single point on a slab in our DFT code, with a search for lower electronic states, 2 runs (111 to 114 atoms): 142 to 462 s each on 32 vCPUs (AMD EPYC, Intel Xeon).", "rev-vdW-DF2 single point on a slab in our DFT code, with a search for lower electronic states (111 atoms): 697 s on 16 vCPUs (Intel Xeon).", "rev-vdW-DF2 force constants of an adsorbate by finite differences in our DFT code (114 atoms): 556 s on 16 vCPUs (AMD EPYC)."]}